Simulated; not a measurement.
{"subject": "Diffusion of one W adatom on monolayer 1T-SnS₂", "series": ["Adatoms on monolayer 1T-SnS₂, in which the adatom changes", "W adatoms on free-standing monolayers, in which the monolayer changes"], "substrate": "The cell has Sn₁₆S₃₂ and one adatom, in 14.62 × 14.62 Å at 60°, and is 18.4 Å high. The sheet is free-standing, with no atom held, and its unstrained r²SCAN+rVV10 lattice constant is 3.655 Å. The clean slab was relaxed in each semilocal method, also from one random shake, which found nothing lower by over 0.02 eV.", "method": {"r²SCAN+rVV10": "Plane-wave PAW in the DFT code, with a cutoff of 450 eV (the middle of a smooth one), 2 × 2 k-points centred on Γ, Gaussian smearing of 0.01 eV extrapolated to zero, and a dipole correction. Spin is collinear, with a free moment. Each site and saddle is converged to 0.03 eV/Å on DFT's own forces, and each saddle's DFT curvature along its path is negative or nearly zero, unless a doubt says otherwise. Forces had an SCF tolerance of 1e-6 eV an atom, which is looser than the default. Each energy had the default, and the program's search for lower electronic states.", "rev-vdW-DF2": "Converged in the same way at its own lattice constant (+0.8%), with a cutoff of 420 eV. r²SCAN+rVV10's points didn't give its barriers, so it had a search of its own, from those paths.", "PBEsol": "Converged in the same way at its own lattice constant (-0.3%), with a cutoff of 420 eV. r²SCAN+rVV10's points didn't give its barriers, so it had a search of its own, from those paths.", "HSE06+D3(BJ)": "Single points on r²SCAN+rVV10's structures, at 420 eV, with the search for lower electronic states. D3 has its published weights, under which its coefficients can jump along a path, so the barriers are HSE06's without it. Only each route's highest saddle was repeated.", "search": "The learned potential PET-MAD-S v1.6.0 and then PET-OMat-S v1.0.0, corrected to this case's 47 r²SCAN+rVV10 points, proposed the structures. From 8 unlike places it found 2 sites and traced 3 paths between sites. Exchange with the surface's atoms isn't covered. Every energy here is DFT's, but which sites a saddle joins, and the stability of each point in other directions, rest on that corrected potential.", "left_out": "The energies have no zero-point or thermal part, and no spin–orbit coupling. The cell is neutral, and the surface has no defects but those named."}, "known_errors": ["Against 87 measured barriers on flat faces, mostly of metals, r²SCAN+rVV10's median error is 26% (0.08 eV), more often too high than too low, which misses our mark of 20%. Between cases that share an adatom or a substrate and differ by over 0.1 eV, it has the right order in 169 of 186 pairs, with a mean error of 47% of the mean difference. The measurements have errors too, and those of different laboratories sometimes differ severalfold. Only 9 of them aren't on metals (Ge(001), Si(001), TiO2(110), graphene), and there the median error is 31% (0.09 eV), or 26% in PBEsol.", "Against 26 measured adsorption energies of metal atoms, nearly all on metals, r²SCAN+rVV10's median error is 26% (0.53 eV; always guessing the measured median gives 15%), and it binds too strongly in 21. That misses our mark of 10%.", "A harder search from other starts, begun on another potential, was made for 10 random cases of this sort. It changed 1 of 8 barriers by over 0.03 eV (+0.03 eV), and 1 more had a value in only one of the searches. Rearranged structures are only met by chance, and it met one over 0.1 eV below the usual search's lowest in none of those cases. In one its lowest site was 0.4 eV (15%) higher.", "In 5 random cases on sheets, a wider cell changed barriers by a mean of 0.01 eV (2% of their mean size) and at most 0.02 eV, and adsorption energies by a mean of 0.03 eV (1% of their mean size) and at most 0.08 eV. In 1 case the larger cell gave no barrier."], "meanings": "An adsorption energy is from the clean slab and the free atom, and is negative where the atom binds. A barrier for hopping is the highest saddle on the lowest route that was found from the adatom's lowest site to a copy of it, less that site's energy. A structure counts as rearranged, and not as a site, if an atom of the slab has left its place, or if the adatom lies over 2 Å below where it would touch the slab from above (by covalent radii).", "doubts": ["Some of these results are doubtful; see the notes after them."], "energies_eV": {"adsorption energy": {"r²SCAN+rVV10": -5.208, "PBEsol": -6.359, "HSE06+D3(BJ)": -5.033}}, "not_found": ["r²SCAN+rVV10 has no barrier for hopping in the easiest direction, as it didn't converge on a saddle at the top of the path.", "rev-vdW-DF2 has no barrier for hopping in the easiest direction, as the starts that were followed sank or reacted on the learned potential. That is no proof that DFT has no site on the surface.", "PBEsol has no barrier for hopping in the easiest direction, as the paths that were tried lead down into a rearranged structure."], "agreement_between_methods": ["The adsorption energy spans 1.326 eV among these 3 methods, or 24% of their mean size.", "They agree on the sign of each energy that more than one of them gives."], "sites_and_saddles_in_r²SCAN+rVV10": {"lowest site": {"nearest_neighbours_A": "3 S at 2.27, 1 Sn at 2.62", "height_over_the_clean_slab's_outermost_atom_A": 0.32, "most_displaced_atom_of_the_slab": "Sn, by 0.83 Å", "adatom's_Bader_charge_e": 1.19, "adatom's_Hirshfeld_moment_muB": 1.47, "cell's_moment_muB": 2.5, "highest_filled_and_lowest_empty_level_at_the_sampled_k_points_from_the_vacuum_eV": {"HSE06+D3(BJ)": [-5.08, -4.95]}, "atoms_around_the_adatom_A": "W 0.00 0.00 0.00; S 0.00 -2.27 -0.07; S -1.97 1.13 -0.07; S 1.97 1.14 -0.07; Sn 0.00 0.00 -2.62; Sn 1.85 3.22 -1.79; Sn 3.71 -0.01 -1.79; Sn -1.85 3.22 -1.79; Sn 1.86 -3.21 -1.79; Sn -1.86 -3.21 -1.79; Sn -3.71 -0.01 -1.79; S 0.00 2.28 -3.45; S 1.97 -1.14 -3.45; S -1.97 -1.14 -3.45"}, "other site 1": {"energy_over_the_lowest_site_eV": 2.0, "place": "the site above a chalcogen of the lower plane", "nearest_neighbours_A": "3 S at 2.19", "height_over_the_clean_slab's_outermost_atom_A": 1.64, "most_displaced_atom_of_the_slab": "S, by 0.60 Å", "adatom's_Bader_charge_e": 1.27, "adatom's_Hirshfeld_moment_muB": 0.95, "cell's_moment_muB": 0.5, "atoms_around_the_adatom_A": "W 0.00 0.00 0.00; S -1.65 -0.96 -1.08; S 1.65 -0.96 -1.08; S 0.00 1.91 -1.09; Sn -1.81 1.04 -3.03; Sn 1.81 1.04 -3.03; Sn 0.00 -2.10 -3.03"}}, "in_the_other_searches": {"PBEsol": {"lowest site": {"nearest_neighbours_A": "3 S at 2.24, 1 Sn at 2.61", "size_of_the_adatom's_moment_muB": 1.12}}}, "clean_surface": {"band_edges_on_a_Γ_centred_3x3_mesh_from_the_vacuum_eV": {"r²SCAN+rVV10": [-7.12, -5.16], "HSE06+D3(BJ)": [-7.41, -4.94]}, "the_same_at_the_k_points_of_the_adatom's_runs,_which_can_miss_the_edges": {"r²SCAN+rVV10": [-7.12, -5.16], "HSE06+D3(BJ)": [-7.41, -4.94]}}, "free_atom": {"moment_muB": {"r²SCAN+rVV10": 6.0, "rev-vdW-DF2": 6.0, "PBEsol": 6.0, "HSE06+D3(BJ)": 6.0}, "note": "Each is that method's lowest state, while the real atom has 4 unpaired electrons (by ASE's table)."}, "notes_on_the_results": {"doubts": ["In r²SCAN+rVV10 another search's lowest site relaxed into a rearranged structure, 1.20 eV under its own. So its barriers are those of a metastable adatom.", "The search met a structure in which the atom has gone beneath the surface, or displaced or reacted with its atoms, and which is 1.22 eV lower in PBEsol. So any barriers are those of a metastable adatom, and the barrier to that structure, which wasn't calculated, may be lower.", "In r²SCAN+rVV10 the lowest site and other site 1 have partly filled or nearly touching levels, so the energy and moment there may depend on the cell and the k-mesh, and no polaron was sought.", "For the lowest site, the program warned in HSE06+D3(BJ) of changed filling."]}, "run_times": ["r²SCAN+rVV10 scan of a sheet's lattice constant in the DFT code (3 atoms): 14 s on 8 vCPUs (AMD EPYC).", "r²SCAN+rVV10 relaxation of a clean slab (48 atoms): 58 s on 16 vCPUs (AMD EPYC).", "search for sites and paths on the learned potential PET-MAD-S v1.6.0 (49 atoms): 79 s on 8 vCPUs (Intel Xeon).", "r²SCAN+rVV10 single points that steer the search in the DFT code, 8 runs (49 atoms): 96 to 255 s each on 16 vCPUs (AMD EPYC, AMD EPYC 9755, Intel Xeon, Intel Xeon 6975P-C, Intel Xeon Platinum 8488C).", "search for sites and paths on the learned potential PET-OMat-S v1.0.0, corrected to the DFT points so far, 15 runs (49 atoms): 39 to 1,071 s each on 8 vCPUs (AMD EPYC, Intel Xeon).", "r²SCAN+rVV10 points that settle a minimum, and its search for lower states, in the DFT code, 2 runs (49 atoms): 200 to 229 s each on 16 vCPUs (AMD EPYC).", "r²SCAN+rVV10 points that settle a saddle, and its search for lower states, in the DFT code, 7 runs (49 atoms): 128 to 448 s each on 16 vCPUs (AMD EPYC, Intel Xeon).", "r²SCAN+rVV10 single point of a clean slab, with the search for lower states, in the DFT code (48 atoms): 44 s on 16 vCPUs (AMD EPYC).", "r²SCAN+rVV10 states of a free atom in the DFT code (1 atoms): 31 s on 8 vCPUs (AMD EPYC).", "r²SCAN+rVV10 single point of a clean slab, for its band edges, in the DFT code (48 atoms): 8 s on one H200.", "rev-vdW-DF2 scan of a sheet's lattice constant in the DFT code (3 atoms): 21 s on 8 vCPUs (AMD EPYC).", "rev-vdW-DF2 relaxation of a clean slab, 2 runs (48 atoms): 14 to 67 s each on 16 vCPUs (AMD EPYC).", "rev-vdW-DF2 single point of a clean slab, with the search for lower states, in the DFT code (48 atoms): 38 s on 16 vCPUs (AMD EPYC).", "rev-vdW-DF2 states of a free atom in the DFT code (1 atoms): 30 s on 8 vCPUs (AMD EPYC).", "rev-vdW-DF2 points that settle a minimum, and its search for lower states, in the DFT code, 2 runs (49 atoms): 326 to 439 s each on 16 vCPUs (Intel Xeon).", "rev-vdW-DF2 single points that steer the search in the DFT code (49 atoms): 55 s on 16 vCPUs (Intel Xeon 6975P-C).", "PBEsol scan of a sheet's lattice constant in the DFT code (3 atoms): 15 s on 8 vCPUs (AMD EPYC).", "PBEsol relaxation of a clean slab, 2 runs (48 atoms): 8 to 37 s each on 16 vCPUs (AMD EPYC).", "PBEsol single point of a clean slab, with the search for lower states, in the DFT code (48 atoms): 32 s on 16 vCPUs (AMD EPYC).", "PBEsol states of a free atom in the DFT code (1 atoms): 13 s on 8 vCPUs (AMD EPYC).", "PBEsol points that settle a minimum, and its search for lower states, in the DFT code, 2 runs (49 atoms): 116 s each on 16 vCPUs (AMD EPYC).", "PBEsol single points that steer the search in the DFT code (49 atoms): 106 s on 16 vCPUs (Intel Xeon Platinum 8488C).", "HSE06+D3(BJ) single point of a clean slab, with the search for lower states, in the DFT code (48 atoms): 22 s on one H200.", "HSE06+D3(BJ) states of a free atom in the DFT code (1 atoms): 27 s on 8 vCPUs (AMD EPYC).", "HSE06+D3(BJ) single point of a clean slab, for its band edges, in the DFT code (48 atoms): 8 s on one H200.", "HSE06+D3(BJ) single points, with the search for lower states, in the DFT code (49 atoms): 41 s on one H100.", "r²SCAN+rVV10 points that settle a minimum, and its search for lower states, in the DFT code (49 atoms): 21 s on one H100."]}